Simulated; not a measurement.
{"material": "amorphous La₀.₈Ta₀.₂O₁.₇ on GaN", "family": "amorphous insulators on GaN and silicon carbide", "design": {"channel": "GaN", "host": "La", "guest": "Ta", "share": 0.2, "nitrogen": 0}, "what": "one cell of amorphous La₀.₈Ta₀.₂O₁.₇", "formula": "La27Ta7O58", "method": "Quenched from the melt with the learned potential PET-MAD, which also gave the vibrations, and relaxed with its cell in r²SCAN (our DFT code). The gap with vibrations is from one snapshot, so its difference from the gap at rest is noisy. A gap is at Γ. It passes over one filled level for every 20 anions, and up to as many empty ones that are spread over fewer than ten atoms. The optical permittivity is from r²SCAN in VASP.", "check_against_measurements": {"summary": "Barriers for holes were compared with 18 photoemission values from three groups, mostly of simple oxides on GaN. A change of insulator within one group's values was 0.63 eV off, against 1.03 eV for predicting no change, but among the metal oxides alone it was hardly better than predicting no change. Barriers for electrons failed the same check (1.6 eV off, no better than no change), and oxynitrides, the interface's own dipole and the other properties are unchecked.", "properties": {"barrier for holes": {"bar": "missed, with an error in a change of 0.63 eV, where 0.5 was allowed and predicting no change gives 1.03", "least_change_taken_as_resolved": "0.65 eV"}}, "failed": {"barrier for electrons": "an error in a change of 1.63 eV, against a bar of 0.50 and 1.60 for predicting no change"}}, "known_limit": "Against 12 measured cases on GaN and SiC, ten of this method's conduction edges were within about 0.8 eV, as often high as low. MgO's was about 3 eV too low, and that of an oxide of Al and Ti 1.5 eV too high. So a change in the barrier for electrons between insulators was no better than predicting none.", "caveats": ["By our own rule, a cell is partly crystallised if its cations' strongest Bragg peak is over half a perfect crystal's. Glassy ones have 0.15 to 0.4 of it, and some lie between.", "The hybrid's gaps of these glasses can miss those of real films by about 2 eV either way. Silica's is 9.9 eV against a measured 8.9 (Afanas'ev and Stesmans, 2000), and MgO's barriers on GaN are 2.3 eV for holes and 0.1 for electrons, against a measured 1.2 and 2.8 (Supardan and colleagues, 2019)."], "quench_ps": 14.1, "partly_crystallised": false, "density_g_cm3": 6.768, "optical_permittivity_zz": 4.297, "gap_ev": {"r2scan": 4.25, "hse06": 5.333, "dielectric_dependent_pbe0": 5.93, "dielectric_dependent_pbe0_with_vibrations": 5.563}, "cations": {"La": {"anions_around": 6.815, "median_bond_angstrom": 2.474}, "Ta": {"anions_around": 5.857, "median_bond_angstrom": 1.985}}, "largest_force_left_ev_angstrom": 0.019, "structure_from_learned_potential": {"lattice_angstrom": [[11.306, 0.0, 0.0], [0.0, 11.306, 0.0], [0.0, 0.0, 11.306]], "sites_fractional": [["O", 0.2066, 0.6339, 0.6046], ["La", 0.41, 0.2811, 0.6606], ["O", 0.141, 0.1651, 0.8004], ["O", 0.6447, 0.8738, 0.8465], ["La", 0.6334, 0.142, 0.4008], ["O", 0.889, 0.7989, 0.0843], ["O", 0.3819, 0.6034, 0.9357], ["O", 0.3894, 0.8383, 0.7601], ["La", 0.5254, 0.4842, 0.3435], ["O", 0.3571, 0.075, 0.6687], ["La", 0.8893, 0.356, 0.4858], ["La", 0.2163, 0.2858, 0.9908], ["O", 0.582, 0.3676, 0.7651], ["O", 0.0038, 0.6082, 0.9561], ["Ta", 0.7283, 0.7383, 0.774], ["La", 0.5349, 0.9665, 0.678], ["O", 0.694, 0.6313, 0.9143], ["La", 0.2645, 0.0227, 0.4777], ["O", 0.8194, 0.2134, 0.3403], ["O", 0.6399, 0.1646, 0.6102], ["O", 0.556, 0.2784, 0.2556], ["O", 0.7994, 0.3496, 0.6885], ["La", 0.2009, 0.4743, 0.453], ["O", 0.0469, 0.4486, 0.6148], ["O", 0.6163, 0.1141, 0.0723], ["La", 0.7598, 0.9534, 0.0115], ["La", 0.0265, 0.707, 0.6559], ["O", 0.7592, 0.2863, 0.9208], ["O", 0.1153, 0.9258, 0.624], ["Ta", 0.4846, 0.1391, 0.9803], ["O", 0.6965, 0.4147, 0.4399], ["La", 0.8623, 0.4737, 0.8746], ["La", 0.7302, 0.6598, 0.1384], ["O", 0.1332, 0.7607, 0.8335], ["La", 0.6463, 0.4984, 0.619], ["O", 0.9967, 0.2082, 0.6016], ["O", 0.1323, 0.1142, 0.0702], ["La", 0.1967, 0.559, 0.8599], ["O", 0.4497, 0.0462, 0.2929], ["O", 0.3354, 0.3878, 0.292], ["O", 0.1319, 0.7902, 0.094], ["O", 0.5408, 0.5563, 0.1415], ["Ta", 0.1098, 0.3035, 0.692], ["La", 0.4769, 0.7901, 0.9464], ["O", 0.2227, 0.289, 0.5653], ["O", 0.8193, 0.6093, 0.6923], ["O", 0.8082, 0.4735, 0.0932], ["O", 0.1977, 0.4794, 0.0568], ["O", 0.3954, 0.6543, 0.3576], ["La", 0.939, 0.0114, 0.581], ["O", 0.8297, 0.7086, 0.3196], ["La", 0.4006, 0.6963, 0.5825], ["La", 0.2678, 0.9829, 0.1485], ["O", 0.3908, 0.0034, 0.956], ["O", 0.8631, 0.1024, 0.1073], ["O", 0.6283, 0.6781, 0.456], ["O", 0.5702, 0.1296, 0.8324], ["O", 0.2307, 0.8832, 0.3268], ["O", 0.4385, 0.8898, 0.5061], ["La", 0.0209, 0.1702, 0.2562], ["La", 0.7517, 0.2749, 0.1405], ["O", 0.881, 0.7866, 0.834], ["O", 0.9973, 0.3085, 0.0903], ["Ta", 0.7093, 0.2266, 0.7606], ["La", 0.2215, 0.9629, 0.7966], ["La", 0.0146, 0.4925, 0.163], ["La", 0.0374, 0.8111, 0.3052], ["O", 0.4425, 0.4797, 0.5498], ["La", 0.9674, 0.1581, 0.9313], ["O", 0.1272, 0.6161, 0.3006], ["O", 0.0164, 0.0094, 0.3924], ["O", 0.2322, 0.1518, 0.3089], ["La", 0.2998, 0.6304, 0.1747], ["O", 0.9278, 0.8005, 0.5024], ["O", 0.4336, 0.2127, 0.4509], ["Ta", 0.3863, 0.2248, 0.2875], ["O", 0.6966, 0.9217, 0.3924], ["O", 0.0196, 0.9503, 0.9227], ["O", 0.3706, 0.1809, 0.115], ["O", 0.3841, 0.8087, 0.1285], ["O", 0.4288, 0.2921, 0.9345], ["La", 0.4928, 0.8448, 0.3066], ["O", 0.2552, 0.3783, 0.7775], ["O", 0.8205, 0.1015, 0.7754], ["La", 0.5322, 0.4744, 0.947], ["O", 0.0329, 0.3649, 0.8439], ["O", 0.7344, 0.8383, 0.6242], ["Ta", 0.0177, 0.7885, 0.969], ["O", 0.036, 0.377, 0.3426], ["O", 0.5761, 0.6723, 0.7154], ["Ta", 0.757, 0.7827, 0.455], ["O", 0.6288, 0.8355, 0.1074]]}, "structure_after_r2scan": {"lattice_angstrom": [[11.782, 0.075, -0.108], [0.075, 11.217, -0.411], [-0.108, -0.411, 11.054]], "sites_fractional": [["O", 0.2062, 0.6185, 0.62], ["La", 0.3826, 0.2772, 0.6775], ["O", 0.0877, 0.135, 0.7355], ["O", 0.6699, 0.8655, 0.8622], ["La", 0.6465, 0.1729, 0.4146], ["O", 0.8919, 0.7831, 0.1045], ["O", 0.4003, 0.5939, 0.9087], ["O", 0.3841, 0.8327, 0.7596], ["La", 0.5165, 0.4835, 0.338], ["O", 0.3547, 0.0766, 0.6797], ["La", 0.8699, 0.4113, 0.498], ["La", 0.237, 0.2936, 0.0166], ["O", 0.5603, 0.3529, 0.7488], ["O", 0.0212, 0.6051, 0.9658], ["Ta", 0.7302, 0.7432, 0.7521], ["La", 0.5391, 0.9635, 0.6797], ["O", 0.6849, 0.5989, 0.8469], ["La", 0.268, 0.0143, 0.4698], ["O", 0.817, 0.247, 0.3435], ["O", 0.6445, 0.1439, 0.6144], ["O", 0.5434, 0.27, 0.27], ["O", 0.7786, 0.3638, 0.692], ["La", 0.2032, 0.4656, 0.4554], ["O", 0.019, 0.4696, 0.6651], ["O", 0.6224, 0.1157, 0.0832], ["La", 0.7658, 0.95, 0.0465], ["La", 0.0338, 0.7151, 0.6468], ["O", 0.7209, 0.317, 0.9262], ["O", 0.1354, 0.904, 0.6114], ["Ta", 0.4948, 0.1336, 0.9836], ["O", 0.6652, 0.3986, 0.4563], ["La", 0.8705, 0.4864, 0.8669], ["La", 0.7441, 0.6474, 0.1723], ["O", 0.1207, 0.7736, 0.8403], ["La", 0.6131, 0.5028, 0.6328], ["O", 0.9709, 0.2429, 0.5677], ["O", 0.174, 0.0849, 0.9795], ["La", 0.2088, 0.5675, 0.8572], ["O", 0.4353, 0.0369, 0.2931], ["O", 0.3302, 0.3791, 0.2959], ["O", 0.1214, 0.8162, 0.0934], ["O", 0.6067, 0.4866, 0.1448], ["Ta", 0.0788, 0.304, 0.6939], ["La", 0.4895, 0.781, 0.9362], ["O", 0.1991, 0.3004, 0.5726], ["O", 0.7901, 0.6361, 0.5956], ["O", 0.846, 0.4729, 0.0919], ["O", 0.2122, 0.4989, 0.0618], ["O", 0.4054, 0.6634, 0.3481], ["La", 0.9566, 0.0314, 0.5954], ["O", 0.8648, 0.6782, 0.34], ["La", 0.3807, 0.7074, 0.5775], ["La", 0.2734, 0.9826, 0.1377], ["O", 0.4177, 0.9916, 0.9504], ["O", 0.8677, 0.1267, 0.1141], ["O", 0.6458, 0.675, 0.3838], ["O", 0.5841, 0.1243, 0.8375], ["O", 0.2275, 0.8713, 0.3146], ["O", 0.4414, 0.8936, 0.5046], ["La", 0.0105, 0.1925, 0.2937], ["La", 0.7392, 0.2962, 0.1439], ["O", 0.8844, 0.7199, 0.8155], ["O", 0.0614, 0.29, 0.1155], ["Ta", 0.7054, 0.2321, 0.7629], ["La", 0.2295, 0.9669, 0.7946], ["La", 0.0311, 0.4915, 0.1668], ["La", 0.0273, 0.8214, 0.3124], ["O", 0.4278, 0.4962, 0.5471], ["La", 0.9818, 0.1474, 0.942], ["O", 0.1256, 0.6281, 0.3191], ["O", 0.0283, 0.021, 0.3989], ["O", 0.2307, 0.1481, 0.2999], ["La", 0.2758, 0.6713, 0.1947], ["O", 0.9298, 0.825, 0.5081], ["O", 0.4233, 0.2101, 0.4674], ["Ta", 0.3867, 0.2144, 0.2992], ["O", 0.7151, 0.9048, 0.3922], ["O", 0.944, 0.9327, 0.9328], ["O", 0.3793, 0.1739, 0.1158], ["O", 0.3916, 0.8108, 0.1183], ["O", 0.4314, 0.2825, 0.932], ["La", 0.5173, 0.8448, 0.305], ["O", 0.2235, 0.3605, 0.8026], ["O", 0.8308, 0.1298, 0.7768], ["La", 0.5444, 0.4572, 0.943], ["O", 0.0056, 0.3337, 0.8547], ["O", 0.7395, 0.8609, 0.63], ["Ta", 0.007, 0.7815, 0.9734], ["O", 0.0267, 0.3992, 0.3633], ["O", 0.5742, 0.7131, 0.6806], ["Ta", 0.7705, 0.7656, 0.4649], ["O", 0.6357, 0.808, 0.1142]]}, "run_times": ["r²SCAN and HSE06 on the channel's crystal in our DFT code (4 atoms): 11 s on 16 vCPUs (Intel Xeon).", "melt, quench and vibrations of the glass with PET-MAD, 6 runs (92 atoms): 777 to 932 s each on 4 vCPUs (Intel Xeon).", "r²SCAN relaxation of the glass in our DFT code, 6 runs (92 atoms): 192 to 1,017 s each on 16 vCPUs (AMD EPYC, Intel Xeon).", "levels of the glass in our DFT code, once with HSE06 and twice with dielectric-dependent PBE0, 6 runs (92 atoms): 218 to 322 s each on 16 vCPUs (AMD EPYC).", "melt and quench of the insulator on the channel with PET-MAD, 10 runs (274 atoms): 788 to 3,879 s each on 16 vCPUs (AMD EPYC, Intel Xeon).", "r²SCAN relaxation of the stack in our DFT code, 10 runs (364 atoms): 490 to 1,588 s each on 16 vCPUs (AMD EPYC, Intel Xeon)."]}